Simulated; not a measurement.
{"formula": "AlAs3O9", "space_group": "Cc", "property": "Raman spectrum", "method": {"name": "harmonic modes at Γ, from force constants, Born charges and Raman tensors by perturbation theory in r²SCAN, with Placzek's formula for a powder's areas at 532 nm and 300 K, off resonance", "program": "The DFT code, with our own scripts for the modes, their symmetries and their areas", "known_error": "In our tests on 40 insulators, half of 110 measured Raman lines were met within 1.4%, and nine in ten within 7%; the line of largest area was the one that is measured strongest in 8 of 10 crystals (whose spectra we took from memory), and no efficiency was set against a measured one."}, "notes": ["Strongest means of largest area. Widths aren't calculated, and a narrow line may stand taller.", "Only a few kinds of bond are examined in naming a mode's motion, so it may also stretch others.", "Polar modes are given at their transverse frequencies, with only the Raman area that is scattered within about 15 cm⁻¹ of those. Their longitudinal and oblique waves scatter at other frequencies, and are left out of the lines, the total and the shares.", "Stability away from Γ wasn't calculated.", "The remaining notes are on the crystal's structure and ground state.", "The gap in r²SCAN is typically 20 to 30% too narrow, by our tests."], "caution": "Some of these results are doubtful; see the notes after them.", "values": {"lines_allowed_by_symmetry": 75, "strongest_line_cm-1": 376, "strongest_line_percent_of_area": 16, "strongest_line_efficiency_1e-9_per_cm_per_sr": 100, "total_efficiency_1e-9_per_cm_per_sr": 640, "lines": [{"frequency_cm-1": 84, "symmetry": "A′", "area_percent_of_strongest": 5, "kinetic_energy_and_motion": "O 68%, As 31%"}, {"frequency_cm-1": 95, "symmetry": "A″", "area_percent_of_strongest": 2, "kinetic_energy_and_motion": "O 76%, As 21%"}, {"frequency_cm-1": 96, "symmetry": "A″", "area_percent_of_strongest": 2, "kinetic_energy_and_motion": "As 53%, O 45%"}, {"frequency_cm-1": 115, "symmetry": "A″", "area_percent_of_strongest": "<1", "kinetic_energy_and_motion": "O 51%, As 47%"}, {"frequency_cm-1": 121, "symmetry": "A′", "area_percent_of_strongest": 3, "kinetic_energy_and_motion": "O 68%, As 28%"}, {"frequency_cm-1": 122, "symmetry": "A″", "area_percent_of_strongest": 1, "kinetic_energy_and_motion": "O 51%, As 46%"}, {"frequency_cm-1": 126, "symmetry": "A′", "area_percent_of_strongest": 3, "kinetic_energy_and_motion": "O 59%, As 38%"}, {"frequency_cm-1": 143, "symmetry": "A′", "area_percent_of_strongest": "<1", "kinetic_energy_and_motion": "As 58%, O 39%"}, {"frequency_cm-1": 152, "symmetry": "A″", "area_percent_of_strongest": "<1", "kinetic_energy_and_motion": "O 72%, As 27%"}, {"frequency_cm-1": 167, "symmetry": "A″", "area_percent_of_strongest": 10, "kinetic_energy_and_motion": "O 48%, As 45%"}, {"frequency_cm-1": 169, "symmetry": "A′", "area_percent_of_strongest": 4, "kinetic_energy_and_motion": "O 58%, As 38%"}, {"frequency_cm-1": 182, "symmetry": "A″", "area_percent_of_strongest": 5, "kinetic_energy_and_motion": "O 65%, As 35%"}, {"frequency_cm-1": 182, "symmetry": "A′", "area_percent_of_strongest": 12, "kinetic_energy_and_motion": "O 69%, As 30%"}, {"frequency_cm-1": 192, "symmetry": "A″", "area_percent_of_strongest": 2, "kinetic_energy_and_motion": "O 72%, As 28%"}, {"frequency_cm-1": 203, "symmetry": "A′", "area_percent_of_strongest": 6, "kinetic_energy_and_motion": "O 62%, As 34%"}, {"frequency_cm-1": 212, "symmetry": "A′", "area_percent_of_strongest": 10, "kinetic_energy_and_motion": "O 69%, As 25%"}, {"frequency_cm-1": 213, "symmetry": "A′", "area_percent_of_strongest": 12, "kinetic_energy_and_motion": "O 53%, As 43%"}, {"frequency_cm-1": 217, "symmetry": "A″", "area_percent_of_strongest": 6, "kinetic_energy_and_motion": "O 54%, As 42%"}, {"frequency_cm-1": 231, "symmetry": "A′", "area_percent_of_strongest": 7, "kinetic_energy_and_motion": "O 84%"}, {"frequency_cm-1": 233, "symmetry": "A″", "area_percent_of_strongest": "<1", "kinetic_energy_and_motion": "O 67%, As 31%"}, {"frequency_cm-1": 251, "symmetry": "A″", "area_percent_of_strongest": "<1", "kinetic_energy_and_motion": "O 75%, As 22%"}, {"frequency_cm-1": 267, "symmetry": "A′", "area_percent_of_strongest": 8, "kinetic_energy_and_motion": "O 69%, As 29%"}, {"frequency_cm-1": 269, "symmetry": "A″", "area_percent_of_strongest": 3, "kinetic_energy_and_motion": "O 63%, As 25%"}, {"frequency_cm-1": 269, "symmetry": "A′", "area_percent_of_strongest": 9, "kinetic_energy_and_motion": "O 72%, As 26%"}, {"frequency_cm-1": 279, "symmetry": "A′", "area_percent_of_strongest": 3, "kinetic_energy_and_motion": "O 76%, As 17%"}, {"frequency_cm-1": 280, "symmetry": "A″", "area_percent_of_strongest": 10, "kinetic_energy_and_motion": "O 64%, As 28%"}, {"frequency_cm-1": 288, "symmetry": "A″", "area_percent_of_strongest": 3, "kinetic_energy_and_motion": "O 76%"}, {"frequency_cm-1": 292, "symmetry": "A″", "area_percent_of_strongest": 8, "kinetic_energy_and_motion": "O 79%, As 16%"}, {"frequency_cm-1": 304, "symmetry": "A′", "area_percent_of_strongest": 3, "kinetic_energy_and_motion": "O 71%, As 19%"}, {"frequency_cm-1": 307, "symmetry": "A″", "area_percent_of_strongest": 2, "kinetic_energy_and_motion": "O 54%, As 34%"}, {"frequency_cm-1": 312, "symmetry": "A′", "area_percent_of_strongest": 7, "kinetic_energy_and_motion": "O 73%, As 22%"}, {"frequency_cm-1": 317, "symmetry": "A″", "area_percent_of_strongest": 1, "kinetic_energy_and_motion": "O 65%, Al 30%"}, {"frequency_cm-1": 332, "symmetry": "A′", "area_percent_of_strongest": 3, "kinetic_energy_and_motion": "O 57%, Al 27%, As 16%"}, {"frequency_cm-1": 338, "symmetry": "A′", "area_percent_of_strongest": 5, "kinetic_energy_and_motion": "O 74%"}, {"frequency_cm-1": 340, "symmetry": "A″", "area_percent_of_strongest": 6, "kinetic_energy_and_motion": "O 83%"}, {"frequency_cm-1": 345, "symmetry": "A″", "area_percent_of_strongest": 6, "kinetic_energy_and_motion": "O 84%"}, {"frequency_cm-1": 348, "symmetry": "A′", "area_percent_of_strongest": 35, "kinetic_energy_and_motion": "O 82%"}, {"frequency_cm-1": 355, "symmetry": "A″", "area_percent_of_strongest": 5, "kinetic_energy_and_motion": "O 69%, As 16%"}, {"frequency_cm-1": 362, "symmetry": "A″", "area_percent_of_strongest": 8, "kinetic_energy_and_motion": "O 78%, As 17%"}, {"frequency_cm-1": 366, "symmetry": "A′", "area_percent_of_strongest": 11, "kinetic_energy_and_motion": "O 69%, Al 19%"}, {"frequency_cm-1": 376, "symmetry": "A′", "area_percent_of_strongest": 100, "kinetic_energy_and_motion": "O 86%"}, {"frequency_cm-1": 395, "symmetry": "A′", "area_percent_of_strongest": 6, "kinetic_energy_and_motion": "O 80%"}, {"frequency_cm-1": 398, "symmetry": "A″", "area_percent_of_strongest": 8, "kinetic_energy_and_motion": "O 80%"}, {"frequency_cm-1": 417, "symmetry": "A′", "area_percent_of_strongest": 10, "kinetic_energy_and_motion": "O 75%, As 16%"}, {"frequency_cm-1": 429, "symmetry": "A″", "area_percent_of_strongest": "<1", "kinetic_energy_and_motion": "O 78%, As 19%"}, {"frequency_cm-1": 440, "symmetry": "A′", "area_percent_of_strongest": 3, "kinetic_energy_and_motion": "O 48%, Al 33%, As 19%"}, {"frequency_cm-1": 456, "symmetry": "A″", "area_percent_of_strongest": 1, "kinetic_energy_and_motion": "O 63%, Al 20%, As 17%"}, {"frequency_cm-1": 458, "symmetry": "A′", "area_percent_of_strongest": 27, "kinetic_energy_and_motion": "O 55%, As 31%"}, {"frequency_cm-1": 466, "symmetry": "A″", "area_percent_of_strongest": 3, "kinetic_energy_and_motion": "O 44%, Al 38%, As 18%"}, {"frequency_cm-1": 479, "symmetry": "A′", "area_percent_of_strongest": "<1", "kinetic_energy_and_motion": "O 48%, As 26%, Al 26%"}, {"frequency_cm-1": 486, "symmetry": "A″", "area_percent_of_strongest": "<1", "kinetic_energy_and_motion": "O 50%, As 31%, Al 19%"}, {"frequency_cm-1": 505, "symmetry": "A′", "area_percent_of_strongest": 2, "kinetic_energy_and_motion": "O 54%, Al 27%, As 19%"}, {"frequency_cm-1": 506, "symmetry": "A′", "area_percent_of_strongest": 6, "kinetic_energy_and_motion": "O 51%, Al 32%, As 17%"}, {"frequency_cm-1": 510, "symmetry": "A″", "area_percent_of_strongest": 1, "kinetic_energy_and_motion": "O 57%, Al 22%, As 21%"}, {"frequency_cm-1": 537, "symmetry": "A″", "area_percent_of_strongest": 6, "kinetic_energy_and_motion": "O 47%, Al 36%, As 17%"}, {"frequency_cm-1": 552, "symmetry": "A′", "area_percent_of_strongest": 7, "kinetic_energy_and_motion": "O 64%, As 33%"}, {"frequency_cm-1": 561, "symmetry": "A″", "area_percent_of_strongest": 1, "kinetic_energy_and_motion": "O 64%, As 30%"}, {"frequency_cm-1": 813, "symmetry": "A′", "area_percent_of_strongest": 1, "kinetic_energy_and_motion": "O 93%; stretches As–O"}, {"frequency_cm-1": 838, "symmetry": "A″", "area_percent_of_strongest": "<1", "kinetic_energy_and_motion": "O 90%; stretches As–O"}, {"frequency_cm-1": 850, "symmetry": "A″", "area_percent_of_strongest": 2, "kinetic_energy_and_motion": "O 89%; stretches As–O"}, {"frequency_cm-1": 852, "symmetry": "A′", "area_percent_of_strongest": 6, "kinetic_energy_and_motion": "O 87%; stretches As–O"}, {"frequency_cm-1": 891, "symmetry": "A′", "area_percent_of_strongest": 2, "kinetic_energy_and_motion": "O 88%; stretches As–O"}, {"frequency_cm-1": 893, "symmetry": "A″", "area_percent_of_strongest": 1, "kinetic_energy_and_motion": "O 87%; stretches As–O"}, {"frequency_cm-1": 923, "symmetry": "A′", "area_percent_of_strongest": 23, "kinetic_energy_and_motion": "O 79%, As 20%; stretches As–O"}, {"frequency_cm-1": 931, "symmetry": "A″", "area_percent_of_strongest": 14, "kinetic_energy_and_motion": "O 82%, As 18%; stretches As–O"}, {"frequency_cm-1": 938, "symmetry": "A″", "area_percent_of_strongest": 3, "kinetic_energy_and_motion": "O 91%; stretches As–O"}, {"frequency_cm-1": 941, "symmetry": "A′", "area_percent_of_strongest": 7, "kinetic_energy_and_motion": "O 94%; stretches As–O"}, {"frequency_cm-1": 943, "symmetry": "A′", "area_percent_of_strongest": 3, "kinetic_energy_and_motion": "O 87%; stretches As–O"}, {"frequency_cm-1": 952, "symmetry": "A″", "area_percent_of_strongest": 5, "kinetic_energy_and_motion": "O 85%; stretches As–O"}, {"frequency_cm-1": 964, "symmetry": "A′", "area_percent_of_strongest": 23, "kinetic_energy_and_motion": "O 88%; stretches As–O"}, {"frequency_cm-1": 971, "symmetry": "A″", "area_percent_of_strongest": 1, "kinetic_energy_and_motion": "O 93%; stretches As–O"}, {"frequency_cm-1": 974, "symmetry": "A″", "area_percent_of_strongest": 9, "kinetic_energy_and_motion": "O 89%; stretches As–O"}, {"frequency_cm-1": 976, "symmetry": "A′", "area_percent_of_strongest": 18, "kinetic_energy_and_motion": "O 87%; stretches As–O"}, {"frequency_cm-1": 994, "symmetry": "A′", "area_percent_of_strongest": 91, "kinetic_energy_and_motion": "O 90%; stretches As–O"}, {"frequency_cm-1": 1040, "symmetry": "A″", "area_percent_of_strongest": 1, "kinetic_energy_and_motion": "O 82%, As 18%; stretches As–O"}], "optical_modes_by_where_symmetry_allows_them": {"Raman and infrared": "37A′ + 38A″"}, "mean_electronic_permittivity": 2.97}, "structure": {"cell": {"a": 13.337, "b": 6.591, "c": 9.596, "beta": 126.55}, "sites": [["Al", "4a", 0, 0.233, 0], ["As", "4a", 0.1271, 0.1036, 0.8158], ["As", "4a", 0.2391, 0.468, 0.7317], ["As", "4a", 0.3711, 0.0826, 0.681], ["O", "4a", 0.0114, 0.106, 0.8326], ["O", "4a", 0.1123, 0.038, 0.1647], ["O", "4a", 0.145, 0.3515, 0.7758], ["O", "4a", 0.1455, 0.3772, 0.0721], ["O", "4a", 0.2688, 0.2813, 0.6321], ["O", "4a", 0.2768, 0.077, 0.0062], ["O", "4a", 0.3613, 0.4411, 0.4152], ["O", "4a", 0.4064, 0.0384, 0.3544], ["O", "4a", 0.4823, 0.1678, 0.6705]], "relaxed_in": "r²SCAN", "starting_structure": "a calculated one from the Alexandria database"}, "ground_state": {"method": "r²SCAN", "program": "dft", "energy_above_hull_meV_per_atom": 29, "magnetic_order": "none"}, "notes_on_the_results": {"notes": ["The line at 994 cm⁻¹ is 91% as strong as the strongest, so a small error could make them change places.", "In the vibration at 376 cm⁻¹, with the largest move of an atom taken as 0.1 Å, the first-order changes of length include +0.01 to +0.02 Å for As–O (1.63 to 1.74 Å long, and changing most at 1.73) and +0.02 to +0.04 Å for Al–O (1.88 to 1.92 Å long, and changing most at 1.90).", "For the three strongest lines, the sites with at least 15% of the kinetic energy are: O1 (24%) and O4 (17%) in the A′ line at 376 cm⁻¹; O4 (47%) and O2 (29%) in the A′ line at 994 cm⁻¹; O9 (43%) in the A′ line at 348 cm⁻¹. An element's sites are numbered in the structure's order."]}, "run_times": {"this_property": ["r²SCAN DFPT Γ-point phonons, permittivity and Born charges with their ground state (26 atoms, 36 k-points, further k-points of its own for the field's response): 2.0 min on 16 vCPUs (Intel Xeon).", "r²SCAN DFPT Raman tensors and χ⁽²⁾ with their ground state (26 atoms, 18 k-points, 48-point k-mesh for the density and further k-points of its own for the field's response): 4.6 min on 16 vCPUs (Intel Xeon).", "Together these used 1.7 vCPU-hours."]}}